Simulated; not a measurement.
{"formula": "C17H15NS", "space_group": "P2_1", "property": "band gap", "method": {"name": "HSE06, without phonons or spin–orbit coupling, but for the values that name the coupling", "program": "dft", "known_error": ""}, "notes": ["Coordinates of k are in the reciprocal axes of the conventional cell."], "structure": {"cell": {"a": 7.82, "b": 8.285, "c": 10.259, "beta": 100.28}, "sites": [["C", "2a", 0.0312, 0.0083, 0.1267], ["C", "2a", 0.0165, 0.9172, 0.454], ["C", "2a", 0.0166, 0.52, 0.1158], ["C", "2a", 0.0719, 0.5546, -0.0011], ["C", "2a", 0.094, 0.9945, 0.3568], ["C", "2a", 0.1177, 0.8799, 0.576], ["C", "2a", 0.1713, 0.3719, 0.5762], ["C", "2a", 0.2365, 0.6384, 0.0217], ["C", "2a", 0.2711, 0.0384, 0.3847], ["C", "2a", 0.2924, 0.922, 0.6041], ["C", "2a", 0.2995, 0.6606, 0.1585], ["C", "2a", 0.3343, 0.7006, 0.9311], ["C", "2a", 0.3551, 0.1368, 0.2908], ["C", "2a", 0.3674, 1, 0.5087], ["C", "2a", 0.456, 0.7387, 0.2055], ["C", "2a", 0.4884, 0.7808, 0.9778], ["C", "2a", 0.4498, 0.2984, 0.8862], ["H", "2a", 0.1029, 0.9592, 0.8743], ["H", "2a", 0.0586, 0.8159, 0.649], ["H", "2a", 0.1523, 0.9448, 0.1201], ["H", "2a", 0.191, 0.2676, 0.6428], ["H", "2a", 0.2189, 0.3392, 0.4862], ["H", "2a", 0.2496, 0.4709, 0.626], ["H", "2a", 0.2643, 0.2247, 0.2375], ["H", "2a", 0.2871, 0.6843, 0.8261], ["H", "2a", 0.3688, 0.8983, 0.7011], ["H", "2a", 0.4029, 0.0636, 0.2164], ["H", "2a", 0.3283, 0.3611, 0.8525], ["H", "2a", 0.4659, 0.2018, 0.3461], ["H", "2a", 0.5031, 0.0359, 0.5308], ["H", "2a", 0.5012, 0.7547, 0.3108], ["H", "2a", 0.4365, 0.3314, 0.0915], ["N", "2a", 0.0156, 0.5358, 0.7617], ["S", "2a", 0.1557, 0.584, 0.2541]], "relaxed_in": "r²SCAN+rVV10", "starting_structure": "a measured one from the Crystallography Open Database"}, "values": {"band_gap_eV": 3.4, "gap_type": "direct", "valence_top_at": "zone-boundary point k = (0, 0, 0.5)", "conduction_bottom_at": "zone-boundary point k = (0, 0, 0.5)", "least_direct_gap_eV": 3.4, "band_gap_with_spin_orbit_eV": 3.4}, "ground_state": {"method": "r²SCAN+rVV10", "program": "dft", "energy_above_hull_meV_per_atom": 167, "band_gap_eV": 2.68, "magnetic_order": "none"}, "notes_on_the_results": {"notes": ["Spin–orbit coupling doesn't change the gap in r²SCAN on this structure, and so is taken not to change HSE06's.", "The remaining notes are on the crystal's structure and ground state.", "Its volume ends 9% smaller than in the measured structure from which it began. The calculation leaves out thermal and zero-point expansion."]}, "run_times": {"this_property": ["HSE06 single point with band energies (68 atoms, 18 k-points, bands at 6 k-points): 41 s on 32 vCPUs (Intel Xeon).", "r²SCAN single point, 2 runs (68 atoms): 18 s (18 k-points) and 24 s (60 k-points) on 16 vCPUs.", "r²SCAN single point with band energies, 3 runs (68 atoms, 18 k-points): from 11 s (bands at 11 k-points) to 42 s (bands at 68 k-points) on 16 vCPUs, summing to 76 s.", "r²SCAN+SOC single point with band energies (68 atoms, 18 k-points, with a search for the band edges over many further k-points): 2.3 min on 16 vCPUs (Intel Xeon).", "Together these used 90 vCPU-minutes.", "Of these, the runs added for a study of the band edges with spin–orbit coupling (methods run: r²SCAN, r²SCAN+SOC) used 68 vCPU-minutes.", "A calculation may also rest on runs that weren't added for it."]}}